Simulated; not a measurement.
{"formula": "LuNiC2", "space_group": "Amm2", "property": "plasma frequency and Fermi velocity", "method": {"name": "r²SCAN", "program": "The DFT code and BoltzTraP2 26.3.1", "known_error": "In our tests on 28 metals, its plasma frequencies missed the measured ones by 13% in the median and were mostly too high, most of all in the magnets Fe and FeSn, at 1.7 and 2.6 times the measured."}, "notes": ["BoltzTraP2 interpolated the bands from 704 irreducible k-points. The sums over the Fermi surface are at 300 K, without spin–orbit coupling. The plasma frequency is Drude's, unscreened. All electrons are taken to have one mean free path λ, which isn't calculated. Correlations that make electrons heavier are left out."], "values": {"plasma_frequency_eV": 3.4, "rms_fermi_velocity_1e5_m_per_s": 4.76, "resistivity_times_mean_free_path_1e-16_ohm_m2": 21.0, "lowest_plasma_frequency_eV": 1.88, "highest_plasma_frequency_eV": 4.92, "resistivity_times_mean_free_path_along_best_axis_1e-16_ohm_m2": 9.93, "resistivity_times_mean_free_path_along_worst_axis_1e-16_ohm_m2": 67.4}, "structure": {"cell": {"a": 3.462, "b": 4.456, "c": 5.921}, "sites": [["Lu", "2a", 0, 0, 0], ["Ni", "2b", 0.5, 0, 0.3908], ["C", "4e", 0.5, 0.154, 0.7003]], "relaxed_in": "r²SCAN", "starting_structure": "a calculated one from the Materials Project"}, "ground_state": {"method": "r²SCAN", "program": "dft", "energy_above_hull_meV_per_atom": 0, "magnetic_order": "none"}, "notes_on_the_results": {"notes": ["The plasma frequency is 4.92 eV along a, 2.63 along b and 1.88 along c, with a root mean square of 3.40. On their own k-mesh, these sums have 0.22 states per eV and atom at the Fermi level.", "The resistivity times λ is 9.93 × 10⁻¹⁶ Ω m² along a, 36.7 along b and 67.4 along c, with a harmonic mean of 21.0."]}, "run_times": {"this_property": ["r²SCAN single point with band energies, 3 runs (4 atoms, 972 k-points): from 12 s (bands at 320 k-points) to 20 s (bands at 704 k-points) on 4 vCPUs (AMD EPYC), summing to 45 s.", "BoltzTraP2, band interpolation and Boltzmann transport, 2 runs (4 atoms, 2 bands): 6 s (256 irreducible k-points) and 7 s (704 irreducible k-points) on 4 vCPUs (AMD EPYC).", "Together these used 3.9 vCPU-minutes."]}}